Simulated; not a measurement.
{"defect": "a vacancy of As", "place": "2.0 Å into the In₀.₅Ga₀.₅As from interface 1, the upper cation-terminated (001) face of In₀.₅Ga₀.₅As under Al₂O₃", "stack": "Al₂O₃ on cation-terminated In₀.₅Ga₀.₅As(001)", "series": ["the As vacancy in a stack of Al₂O₃ on cation-terminated In₀.₅Ga₀.₅As(001), by its depth at interface 1, the upper cation-terminated (001) face of In₀.₅Ga₀.₅As under Al₂O₃"], "model": "The clean cell has 262 atoms and is 11.8 × 11.7 Å in the plane. It repeats 19 Å of In₀.₅Ga₀.₅As and 13 Å of amorphous Al₂O₃, with no vacuum. The cell is a periodic stack of 19 Å of In₀.₅Ga₀.₅As(001), at its own r²SCAN lattice in the plane, and 13 Å of amorphous Al₂O₃, of about 3.2 g/cm³. The alloy is ordered, with In and Ga in alternate planes that are normal to the interface. The channel's two faces have 19 In–O, 14 Ga–O and 2 Ga–H bonds. The film has just enough oxygen to close every shell. The learned potentials NEP89 and PET-MAD melted the film and cooled it over about 140 ps, with restraints that kept the faces' chosen bonds, the layers and a small dipole, and kept it from crystallising. It was chosen from several such quenches for a clean gap and a weak field in the channel, in r²SCAN. r²SCAN made and undid 12 defects in it, to let it settle, and relaxed its atoms and its period. A real interface has many local structures, and this is only one model. The disorder of so small a cell leaves a built-in field of about 0.5 V/nm in the film, in HSE06, which shifts its levels with depth.", "method": "Plane-wave PAW DFT in our DFT code, with waves that fade out about a cutoff of 510 eV and end at 561, the one k-point (¼, ¼, ¼) and 0.01 eV of Gaussian smearing. The meta-GGA r²SCAN and the screened hybrid HSE06 each relaxed all the atoms, at a fixed lattice. The learned potential PET-MAD, which knows no charge, relaxed 76 starts near this site and proposed 32 forms. Rough neutral single points, and then the relaxed states' orbitals, suggested which charges could be stable with the Fermi level between about -1.6 and 2.5 eV on HSE06's scale below. No charge past ±4 was tried, nor past ±2 in a cell that differs from the clean one only by an O atom or an added H. r²SCAN relaxed the likeliest forms, and some that were built by rule, with the charge +3, +2, +1, 0, −1, −2, −3 or −4. In each charge that it held, it also relaxed any new form among the lowest two that another learned potential found from those forms and 32 or more distortions. That search had two rounds, whose starts and forms are counted together, repeats included. The second had more and other distortions, and handed up to twice as many forms to r²SCAN. Forms in which two of the alloy's own unlike atoms had changed places were dropped, and the lowest were relaxed again with those changed back. HSE06 relaxed the lowest of them and further starts, with the charge +3, +2, +1, 0, −1, −2 or −3. Each charge's lowest state was then solved again, in every functional, with a free spin and a search for lower electronic states. A charge counts only if it stays at the defect. Its periodic images are removed by this study's own solution of Komsa and Pasquarello's model, with a Gaussian charge and a fitted dipole between layers of calculated permittivity, lined up at the far atoms. As a check, HSE06 relaxed each state again in a cell of twice the area, without that search. A layer's band edges are calculated apart, in the same functional on a k-mesh, and lined up by the potential at its inner atoms. They are the bulk material's, and lack a thin layer's confinement, though a monolayer's are those of the lone sheet. A crystal's have r²SCAN's shift from spin–orbit coupling, which nothing else has, and a glass's lie in the tails of its bands. No energy has vibrations or temperature.", "known_errors": "Against 10 measured levels of dangling bonds at Si and SiC under SiO₂, HSE06 was 0.58 eV off on average (28% of the gap). That failed our check, as it did no better between like cases than predicting no change. On Si its +1/0 levels were on average 0.31 eV too low (28%), and its 0/−1 levels 0.13 eV too high (12%). On SiC those of a C adatom over a second-layer C, which may not be the measured centre, were 2.01 eV too high (62%). Against 46 measured levels of main-group defects in bulk crystals, placed in the middle of such stacks' channels, HSE06 gave a value for 43, and was 0.13 eV off on average (7% of the gap). That missed our marks, but beat predicting no change between like cases. Against 24 measured levels of transition metals placed likewise, HSE06 was 0.18 eV off on average (13% of the gap). That passed our check. Against 9 measured levels in insulators, which are less surely assigned, HSE06 gave a value for 7, and was 0.54 eV off on average (8% of the insulator's calculated gap), mostly too low. That missed our marks, but beat predicting no change between like cases. Against 36 measured valence offsets at insulators, HSE06 was 0.73 eV off on average (36% of their size), mostly too low. That missed our marks, but beat predicting no change between like cases. HSE06's isotropic hyperfine couplings were a median of 22% from 9 measured ones. That missed our marks, but beat predicting no change between like cases. This stack's HSE06 barrier for holes from In₀.₅Ga₀.₅As into amorphous Al₂O₃, as a mean over its interfaces, is 0.50 eV (19%) under one laboratory's measurement. This stack's HSE06 barrier for electrons from the valence edge of In₀.₅Ga₀.₅As into amorphous Al₂O₃, as a mean over its interfaces, is 0.08 eV (2%) under the median of 2 laboratories' measurements. A 4×4 k-mesh moved r²SCAN's formation energies of seven defects by up to 0.03 eV (about 1%) in a stack on Si that is 12 Å wide, and a Si vacancy's by 0.18 eV (about 5%) in one of 11 Å. The search for forms had one round unless the method says two, and it can miss a lower one, above all in a glass. After one round, a harder search put some charge over 0.1 eV lower in r²SCAN in 18 of 70 random defects, by 0.55 eV on average (19% of those formation energies) and up to 1.3. After two, a third round did so in 8 of 50 others, by 0.47 eV on average (23% of those formation energies) and up to 1.0. A state with fewer than two unpaired electrons had our DFT code's light search for lower electronic states, and its standard one lowered none of 180 such states. In 139 defects, VASP's r²SCAN levels on the same structures differed by 0.02 eV on average (0.8% of the first layer's HSE06 gap).", "notes": ["In HSE06 these atoms have left their sites in the clean stack, by up to 1.9 Å: in charge +1, 0, −1, −2 and −3, In99. The energies and levels of such a charge include that rearrangement.", "A cell of twice the area moves HSE06's energy of charge 0 by +0.16 eV, −1 by +0.28 eV and −3 by +0.15 eV, so the values aren't converged to better than that.", "At a level outside the gap of In₀.₅Ga₀.₅As, one of the two charges would in time give its carrier to those bands. It stays at the defect here, since this thin cell's gap is wider or its own atoms hold it."], "conventions": "Edges, levels and orbitals count from each functional's own valence edge of In₀.₅Ga₀.₅As, where that layer comes nearest to the defect. A formation energy has the Fermi level there, and exchanges atoms with grey As. A solid element has its r²SCAN structure, with rVV10 for As, a dense k-mesh, and no spin unless it's Cr, Mn, Fe, Co or Ni. Atoms keep their numbers in the clean stack. The near atoms' places count from the defect's centre, with z across the layers. Each is at its periodic image nearest that, so a bond may cross the cell's edge. An IAO charge is an atom's charge in our DFT code's intrinsic atomic orbitals. A distortion includes any shift of whole layers against each other, which so small a cell can exaggerate.", "the_site_in_the_clean_stack_in_HSE06": {"atoms": [{"atom": "As89", "bonds_angstrom": ["Ga 2.464", "Ga 2.502", "In 2.641", "In 2.663"], "bond_angles_degrees": [99.8, 108.9, 109.6, 111.1, 111.7, 115.3], "iao_charge": -0.19}], "distances_between_its_neighbours_angstrom": [3.94, 4.15, 4.2, 4.22, 4.23, 4.39]}, "band_edges_eV": {"HSE06": {"In₀.₅Ga₀.₅As": {"valence": 0.0, "conduction": 0.52}, "amorphous Al₂O₃": {"valence": -2.37, "conduction": 3.06}}, "HISS": {"In₀.₅Ga₀.₅As": {"valence": 0.0, "conduction": 0.84}, "amorphous Al₂O₃": {"valence": -2.88, "conduction": 3.63}}, "TASK": {"In₀.₅Ga₀.₅As": {"valence": 0.0, "conduction": 0.83}, "amorphous Al₂O₃": {"valence": -1.91, "conduction": 4.21}}, "r²SCAN": {"In₀.₅Ga₀.₅As": {"valence": 0.0, "conduction": 0.19}, "amorphous Al₂O₃": {"valence": -1.75, "conduction": 2.62}}, "G₀W₀ from HSE06, in the bulk crystal, on HSE06's scale, with no like correction to the defect's levels": {"known_error": "G₀W₀'s edges aren't shown to be better than the hybrids'. It has no vertex terms or vibrations, its gap of Si is 1.41 eV, or 26% over the 1.12 measured at room temperature, and a start from r²SCAN made seven crystals' gaps 6 to 15% narrower.", "In₀.₅Ga₀.₅As": {"valence": -0.53, "conduction": 0.14}}}, "lowest held charges as the Fermi level rises through the gap of In₀.₅Ga₀.₅As": {"HSE06": ["+1"], "HISS": ["+1"], "TASK": ["+1", "0", "−1"], "r²SCAN": ["+1"]}, "charge_transition_levels": [{"charges": "+3/+2", "eV": {"HSE06": 0.21, "HISS": 0.36, "TASK": -0.17}, "against In₀.₅Ga₀.₅As": {"in the gap": ["HSE06", "HISS"], "under the valence edge": ["TASK", "r²SCAN"]}, "in_HSE06": {"both_charges_can_be_the_lowest": false, "mass_weighted_distortion_angstrom_root_u": 8.8, "from the edges of In₀.₅Ga₀.₅As, eV": {"over_valence": 0.21}, "from the edges of amorphous Al₂O₃, eV": {"over_valence": 2.59, "under_conduction": 2.85}, "at the fixed atoms of charge +3": {"relaxation_energy_eV": 0.61}, "eV in a cell of twice the area": 0.23}}, {"charges": "+3/+1", "eV": {"HSE06": -0.4, "HISS": -0.27, "TASK": -0.74, "r²SCAN": -0.62}, "against In₀.₅Ga₀.₅As": {"under the valence edge": ["HSE06", "HISS", "TASK", "r²SCAN"]}, "in_HSE06": {"both_charges_can_be_the_lowest": true, "mass_weighted_distortion_angstrom_root_u": 25.7, "note": "The two charges differ in their bonds, so the distortion and any relaxation energy include that rebonding, which may have a barrier.", "from the edges of In₀.₅Ga₀.₅As, eV": {"over_valence": -0.4, "under_conduction": 0.92}, "from the edges of amorphous Al₂O₃, eV": {"over_valence": 1.97, "under_conduction": 3.47}, "eV in a cell of twice the area": -0.34}}, {"charges": "+2/+1", "eV": {"HSE06": -1.02, "HISS": -0.89, "r²SCAN": -1.19}, "against In₀.₅Ga₀.₅As": {"under the valence edge": ["HSE06", "HISS", "TASK", "r²SCAN"]}, "in_HSE06": {"both_charges_can_be_the_lowest": false, "mass_weighted_distortion_angstrom_root_u": 25.8, "note": "The two charges differ in their bonds, so the distortion and any relaxation energy include that rebonding, which may have a barrier.", "from the edges of In₀.₅Ga₀.₅As, eV": {"over_valence": -1.02, "under_conduction": 1.54}, "from the edges of amorphous Al₂O₃, eV": {"over_valence": 1.35, "under_conduction": 4.08}, "at the fixed atoms of charge +2": {"relaxation_energy_eV": 1.61}, "eV in a cell of twice the area": -0.91}}, {"charges": "+1/0", "eV": {"HSE06": 0.73, "HISS": 0.94, "TASK": 0.5, "r²SCAN": 0.44}, "against In₀.₅Ga₀.₅As": {"over the conduction edge": ["HSE06", "HISS", "r²SCAN"], "in the gap": ["TASK"]}, "in_HSE06": {"both_charges_can_be_the_lowest": true, "mass_weighted_distortion_angstrom_root_u": 8.6, "from the edges of In₀.₅Ga₀.₅As, eV": {"over_valence": 0.73, "under_conduction": -0.21}, "from the edges of amorphous Al₂O₃, eV": {"over_valence": 3.1, "under_conduction": 2.34}, "at the fixed atoms of charge +1": {"relaxation_energy_eV": 0.51}, "at the fixed atoms of charge 0": {"relaxation_energy_eV": 0.47}, "eV in a cell of twice the area": 0.78}}, {"charges": "0/−1", "eV": {"HSE06": 0.73, "HISS": 0.99, "TASK": 0.66, "r²SCAN": 0.49}, "against In₀.₅Ga₀.₅As": {"over the conduction edge": ["HSE06", "HISS", "r²SCAN"], "in the gap": ["TASK"]}, "in_HSE06": {"both_charges_can_be_the_lowest": true, "mass_weighted_distortion_angstrom_root_u": 5.9, "note": "The two charges differ in their bonds, so the distortion and any relaxation energy include that rebonding, which may have a barrier.", "from the edges of In₀.₅Ga₀.₅As, eV": {"over_valence": 0.73, "under_conduction": -0.21}, "from the edges of amorphous Al₂O₃, eV": {"over_valence": 3.1, "under_conduction": 2.33}, "at the fixed atoms of charge 0": {"relaxation_energy_eV": 0.37}, "at the fixed atoms of charge −1": {"relaxation_energy_eV": 0.35}, "eV in a cell of twice the area": 0.86}}, {"charges": "−1/−2", "eV": {"HSE06": 1.66, "HISS": 1.91, "TASK": 1.89, "r²SCAN": 1.38}, "against In₀.₅Ga₀.₅As": {"over the conduction edge": ["HSE06", "HISS", "TASK", "r²SCAN"]}, "in_HSE06": {"both_charges_can_be_the_lowest": false, "mass_weighted_distortion_angstrom_root_u": 17.8, "note": "The two charges differ in their bonds, so the distortion and any relaxation energy include that rebonding, which may have a barrier.", "from the edges of In₀.₅Ga₀.₅As, eV": {"over_valence": 1.66, "under_conduction": -1.14}, "from the edges of amorphous Al₂O₃, eV": {"over_valence": 4.03, "under_conduction": 1.4}, "at the fixed atoms of charge −2": {"relaxation_energy_eV": 0.78}, "eV in a cell of twice the area": 1.38}}, {"charges": "−1/−3", "eV": {"HSE06": 1.46, "HISS": 1.72, "TASK": 1.57, "r²SCAN": 1.17}, "against In₀.₅Ga₀.₅As": {"over the conduction edge": ["HSE06", "HISS", "TASK", "r²SCAN"]}, "in_HSE06": {"both_charges_can_be_the_lowest": true, "mass_weighted_distortion_angstrom_root_u": 15.9, "note": "The two charges differ in their bonds, so the distortion and any relaxation energy include that rebonding, which may have a barrier.", "from the edges of In₀.₅Ga₀.₅As, eV": {"over_valence": 1.46, "under_conduction": -0.94}, "from the edges of amorphous Al₂O₃, eV": {"over_valence": 3.84, "under_conduction": 1.6}, "eV in a cell of twice the area": 1.4}}, {"charges": "−2/−3", "eV": {"HSE06": 1.27, "HISS": 1.53, "TASK": 1.24, "r²SCAN": 0.96}, "against In₀.₅Ga₀.₅As": {"over the conduction edge": ["HSE06", "HISS", "TASK", "r²SCAN"]}, "in_HSE06": {"both_charges_can_be_the_lowest": false, "mass_weighted_distortion_angstrom_root_u": 5.1, "note": "The two charges differ in their bonds, so the distortion and any relaxation energy include that rebonding, which may have a barrier.", "from the edges of In₀.₅Ga₀.₅As, eV": {"over_valence": 1.27, "under_conduction": -0.75}, "from the edges of amorphous Al₂O₃, eV": {"over_valence": 3.64, "under_conduction": 1.8}, "at the fixed atoms of charge −3": {"relaxation_energy_eV": 0.27}, "eV in a cell of twice the area": 1.41}}], "U = E(q+1) + E(q−1) − 2E(q), in eV, by q": {"+2": {"HSE06": -1.23, "HISS": -1.25, "TASK": -1.15, "r²SCAN": -1.14}, "+1": {"HSE06": 1.75, "HISS": 1.83, "TASK": 1.82, "r²SCAN": 1.63}, "0": {"HSE06": 0.0, "HISS": 0.05, "TASK": 0.16, "r²SCAN": 0.05}, "−1": {"HSE06": 0.93, "HISS": 0.92, "TASK": 1.23, "r²SCAN": 0.89}, "−2": {"HSE06": -0.4, "HISS": -0.38, "TASK": -0.65, "r²SCAN": -0.41}}, "charge_states": [{"charge": "+3", "formation_energy_eV": {"HSE06": 1.75, "HISS": 1.57, "r²SCAN": 2.51}, "in_HSE06": {"net_spin_moment_mu_B": 0, "atoms": [{"atom": "Ga84", "bonds_angstrom": {"As74": 2.399, "As75": 2.408, "As92": 2.429}, "bond_angles_degrees": [116.8, 119.5, 120.7], "iao_charge": 0.27, "iao_charge_in_the_clean_stack": 0.11}, {"atom": "Ga98", "bonds_angstrom": {"O110": 1.832, "O107": 1.858, "O113": 1.92, "As90": 2.349}, "bond_angles_degrees": [85.7, 103.3, 103.5, 105.7, 113.9, 133.2], "iao_charge": 0.88, "iao_charge_in_the_clean_stack": 0.67}, {"atom": "In81", "bonds_angstrom": {"As78": 2.572, "As94": 2.577, "As73": 2.58}, "bond_angles_degrees": [115.2, 116.1, 121.8], "iao_charge": 0.4, "iao_charge_in_the_clean_stack": 0.25}, {"atom": "In99", "bonds_angstrom": {"O184": 2.095, "O105": 2.098, "O111": 2.128, "As96": 2.661}, "bond_angles_degrees": [74.0, 90.5, 92.6, 117.9, 122.6, 147.8], "iao_charge": 1.09, "iao_charge_in_the_clean_stack": 0.95}, {"atom": "In101", "bonds_angstrom": {"O108": 2.123, "O235": 2.239, "As95": 2.639, "As90": 2.737}, "bond_angles_degrees": [90.4, 105.7, 106.7, 110.5, 117.9, 121.5], "iao_charge": 0.9, "iao_charge_in_the_clean_stack": 0.93}, {"atom": "O113", "bonds_angstrom": {"Al180": 1.782, "Al210": 1.888, "Ga98": 1.92}, "bond_angles_degrees": [91.6, 123.8, 143.3], "iao_charge": -0.87, "iao_charge_in_the_clean_stack": -0.89}], "distances_across_the_defect_angstrom": {"Ga98–In81": 5.06, "Ga84–In81": 5.09, "Ga84–In99": 5.17, "In81–In99": 5.22, "Ga98–In99": 5.57, "Ga84–Ga98": 5.73}, "new_bonds_angstrom": {"Ga98–O113": 1.92}, "broken_bonds_angstrom": {"In101–O113": 2.87}, "largest_move_of_a_host_atom_angstrom": {"within 5 Å": 1.12, "beyond": 0.38}, "localised_orbitals": [{"eV": 0.74, "spin": "both", "filling": 0.0, "share_on_the_near_atoms": 0.51, "largest_shares": {"In99": 0.15, "In81": 0.1, "As96": 0.07, "Ga84": 0.04}}, {"eV": 0.88, "spin": "both", "filling": 0.0, "share_on_the_near_atoms": 0.37, "largest_shares": {"Ga84": 0.11, "In81": 0.11, "In103": 0.03, "In97": 0.03}}, {"eV": 1.05, "spin": "both", "filling": 0.0, "share_on_the_near_atoms": 0.41, "largest_shares": {"Ga84": 0.16, "In81": 0.07, "As74": 0.04, "As75": 0.04}}], "included_correction_for_periodic_images_eV": 0.42, "near_atoms_angstrom": {"Ga84": [1.6, 1.73, -1.91], "In99": [-1.71, 1.72, 2.06], "In81": [-1.99, -1.88, -1.71], "O107": [-0.17, -2.54, 2.06], "O111": [-1.09, 0.03, 3.2], "Ga98": [1.64, -2.71, 1.72], "O137": [1.67, 1.29, 3.02], "O105": [-0.31, 3.25, 1.73], "As92": [2.71, 2.81, -0.04], "Al145": [-0.61, -1.65, 3.54], "O110": [2.68, -1.44, 2.54], "As74": [2.66, -0.12, -3.0], "As73": [-0.02, -2.95, -2.99], "As96": [-3.26, 2.7, 0.13], "As75": [-0.14, 2.98, -3.01], "Al248": [2.84, 0.08, 3.35], "As78": [-3.28, -0.06, -3.0], "As90": [2.87, -3.42, -0.16], "As94": [-3.33, -3.19, 0.05], "O184": [-1.95, 2.26, 4.08], "O113": [2.24, -3.89, 3.11], "Al210": [2.65, -2.44, 4.24], "In101": [4.63, -4.49, 1.64], "O108": [-5.73, -3.21, 2.46], "Al180": [2.23, -5.59, 3.65], "O235": [3.99, 5.74, 3.15], "As95": [5.8, -5.86, -0.3]}}, "change of HSE06's formation energy in a cell of twice the area, eV": -0.03}, {"charge": "+2", "formation_energy_eV": {"HSE06": 1.97, "HISS": 1.93, "r²SCAN": 2.46}, "in_HSE06": {"net_spin_moment_mu_B": 1, "atoms": [{"atom": "Ga84", "bonds_angstrom": {"As74": 2.401, "As75": 2.411, "As92": 2.438}, "bond_angles_degrees": [116.3, 118.4, 120.9], "iao_charge": 0.26, "iao_charge_in_the_clean_stack": 0.11}, {"atom": "Ga98", "bonds_angstrom": {"O110": 1.839, "O107": 1.854, "O113": 1.924, "As90": 2.346}, "bond_angles_degrees": [85.3, 102.1, 104.3, 105.8, 113.2, 134.1], "iao_charge": 0.88, "iao_charge_in_the_clean_stack": 0.67}, {"atom": "In81", "bonds_angstrom": {"As78": 2.657, "As94": 2.681, "As73": 2.695}, "bond_angles_degrees": [102.7, 103.3, 106.4], "iao_charge": 0.14, "iao_charge_in_the_clean_stack": 0.25}, {"atom": "In99", "bonds_angstrom": {"O105": 2.102, "O111": 2.128, "O184": 2.133, "As96": 2.67}, "bond_angles_degrees": [73.3, 90.1, 90.8, 118.4, 119.2, 149.7], "iao_charge": 1.06, "iao_charge_in_the_clean_stack": 0.95}, {"atom": "In101", "bonds_angstrom": {"O108": 2.122, "O235": 2.258, "As95": 2.625, "As90": 2.734}, "bond_angles_degrees": [91.1, 106.8, 106.8, 109.7, 118.1, 120.9], "iao_charge": 0.88, "iao_charge_in_the_clean_stack": 0.93}, {"atom": "O113", "bonds_angstrom": {"Al180": 1.778, "Al210": 1.882, "Ga98": 1.924}, "bond_angles_degrees": [91.8, 124.9, 142.3], "iao_charge": -0.87, "iao_charge_in_the_clean_stack": -0.89}], "distances_across_the_defect_angstrom": {"In81–In99": 4.46, "Ga84–In81": 4.47, "Ga98–In81": 4.62, "Ga84–In99": 5.05, "Ga98–In99": 5.51, "Ga84–Ga98": 5.71}, "new_bonds_angstrom": {"Ga98–O113": 1.92}, "broken_bonds_angstrom": {"In101–O113": 2.91}, "largest_move_of_a_host_atom_angstrom": {"within 5 Å": 1.14, "beyond": 0.42}, "hirshfeld_spins": {"In81": 0.44, "As78": 0.07, "As94": 0.07, "As73": 0.07}, "hyperfine_couplings_MHz": [{"atom": "In81", "isotope": "In-115", "isotropic": 2938.9, "principal_values": [2823.4, 2824.8, 3168.6]}, {"atom": "As73", "isotope": "As-75", "isotropic": 87.5, "principal_values": [64.2, 66.3, 132.1]}, {"atom": "As78", "isotope": "As-75", "isotropic": 73.8, "principal_values": [49.1, 52.2, 120.1]}, {"atom": "As94", "isotope": "As-75", "isotropic": 55.1, "principal_values": [30.5, 33.2, 101.5]}], "localised_orbitals": [{"eV": -0.38, "spin": "up", "filling": 1.0, "share_on_the_near_atoms": 0.51, "largest_shares": {"In81": 0.28, "As73": 0.07, "As78": 0.06, "As94": 0.05}}, {"eV": 0.55, "spin": "down", "filling": 0.0, "share_on_the_near_atoms": 0.63, "largest_shares": {"In81": 0.3, "In99": 0.08, "As78": 0.06, "As73": 0.05}}, {"eV": 1.03, "spin": "up", "filling": 0.0, "share_on_the_near_atoms": 0.43, "largest_shares": {"In99": 0.12, "Ga84": 0.08, "As96": 0.06, "In81": 0.03}}, {"eV": 1.1, "spin": "down", "filling": 0.0, "share_on_the_near_atoms": 0.38, "largest_shares": {"Ga84": 0.12, "In81": 0.05, "In99": 0.05, "As96": 0.03}}], "included_correction_for_periodic_images_eV": 0.2, "near_atoms_angstrom": {"In81": [-1.61, -1.39, -1.27], "Ga84": [1.56, 1.7, -1.9], "In99": [-1.67, 1.66, 1.99], "O107": [-0.17, -2.58, 2.07], "O111": [-1.08, 0.0, 3.19], "Ga98": [1.64, -2.74, 1.7], "O105": [-0.3, 3.22, 1.7], "O137": [1.66, 1.27, 3.02], "As92": [2.72, 2.81, -0.07], "O110": [2.67, -1.46, 2.54], "Al145": [-0.6, -1.68, 3.54], "As74": [2.66, -0.13, -3.0], "As73": [-0.08, -2.88, -2.91], "As96": [-3.26, 2.7, 0.12], "As75": [-0.15, 2.97, -3.02], "Al248": [2.84, 0.07, 3.33], "As78": [-3.24, -0.12, -2.95], "As90": [2.88, -3.42, -0.17], "As94": [-3.26, -3.09, -0.02], "O184": [-1.94, 2.23, 4.03], "O113": [2.23, -3.91, 3.11], "Al210": [2.64, -2.45, 4.23], "In101": [4.65, -4.5, 1.6], "O108": [-5.73, -3.23, 2.45], "Al180": [2.22, -5.61, 3.63], "O235": [3.99, 5.73, 3.14], "As95": [5.84, -5.84, -0.32]}}, "change of HSE06's formation energy in a cell of twice the area, eV": -0.01}, {"charge": "+1", "formation_energy_eV": {"HSE06": 0.95, "HISS": 1.04, "r²SCAN": 1.27}, "in_HSE06": {"net_spin_moment_mu_B": 0, "atoms": [{"atom": "Ga84", "bonds_angstrom": {"As92": 2.464, "As74": 2.495, "As75": 2.507, "In99": 2.944}, "bond_angles_degrees": [81.7, 106.8, 107.2, 110.1, 115.7, 130.1], "iao_charge": 0.06, "iao_charge_in_the_clean_stack": 0.11}, {"atom": "Ga98", "bonds_angstrom": {"O110": 1.849, "O107": 1.861, "O113": 1.9, "As90": 2.331}, "bond_angles_degrees": [85.5, 101.9, 106.5, 107.9, 110.7, 133.2], "iao_charge": 0.85, "iao_charge_in_the_clean_stack": 0.67}, {"atom": "In81", "bonds_angstrom": {"As94": 2.577, "As78": 2.579, "As73": 2.59}, "bond_angles_degrees": [116.0, 117.4, 118.0], "iao_charge": 0.4, "iao_charge_in_the_clean_stack": 0.25}, {"atom": "In99", "bonds_angstrom": {"O105": 2.165, "O111": 2.237, "O137": 2.245, "Ga84": 2.944}, "bond_angles_degrees": [79.0, 82.0, 91.6, 104.1, 112.0, 162.1], "iao_charge": 0.78, "iao_charge_in_the_clean_stack": 0.95}, {"atom": "As96", "bonds_angstrom": {"Ga104": 2.439, "Ga88": 2.472, "In83": 2.617}, "bond_angles_degrees": [94.6, 98.1, 99.5], "iao_charge": -0.2, "iao_charge_in_the_clean_stack": -0.18}, {"atom": "O184", "bonds_angstrom": {"Al202": 1.709, "Al143": 1.786, "Al207": 1.833}, "bond_angles_degrees": [89.6, 127.3, 135.0], "iao_charge": -0.92, "iao_charge_in_the_clean_stack": -0.9}, {"atom": "In101", "bonds_angstrom": {"O108": 2.123, "O235": 2.199, "As95": 2.602, "As90": 2.748}, "bond_angles_degrees": [90.1, 106.1, 108.6, 109.5, 117.2, 123.4], "iao_charge": 0.89, "iao_charge_in_the_clean_stack": 0.93}, {"atom": "O113", "bonds_angstrom": {"Al180": 1.787, "Al210": 1.84, "Ga98": 1.9}, "bond_angles_degrees": [94.2, 126.4, 138.4], "iao_charge": -0.87, "iao_charge_in_the_clean_stack": -0.89}], "distances_across_the_defect_angstrom": {"Ga84–In99": 2.94, "Ga98–In99": 4.06, "Ga84–In81": 4.58, "In81–In99": 4.59, "Ga98–In81": 5.11, "Ga84–Ga98": 5.23}, "new_bonds_angstrom": {"Ga84–In99": 2.94, "Ga98–O113": 1.9, "In99–O137": 2.24, "Al143–O184": 1.79}, "broken_bonds_angstrom": {"As96–In99": 3.88, "In99–O184": 3.67, "In101–O113": 2.91, "O112–Al143": 3.05}, "largest_move_of_a_host_atom_angstrom": {"within 5 Å": 1.59, "beyond": 0.49}, "localised_orbitals": [{"eV": 1.21, "spin": "both", "filling": 0.0, "share_on_the_near_atoms": 0.51, "largest_shares": {"Ga84": 0.12, "In81": 0.12, "In99": 0.09, "As92": 0.03}}, {"eV": 1.44, "spin": "both", "filling": 0.0, "share_on_the_near_atoms": 0.46, "largest_shares": {"In81": 0.17, "Ga84": 0.07, "In99": 0.06, "As73": 0.04}}], "included_correction_for_periodic_images_eV": 0.04, "near_atoms_angstrom": {"In99": [0.13, 0.89, 1.35], "Ga84": [1.22, 1.38, -1.34], "In81": [-2.01, -1.85, -1.65], "O111": [-0.86, -0.08, 3.1], "O107": [-0.11, -2.69, 2.09], "O105": [-0.21, 3.01, 1.66], "O137": [1.67, 1.22, 2.95], "Ga98": [1.71, -2.83, 1.72], "As74": [2.53, -0.13, -2.84], "O110": [2.65, -1.45, 2.52], "As92": [2.74, 2.84, -0.07], "Al145": [-0.53, -1.76, 3.55], "As75": [-0.16, 2.86, -2.83], "As96": [-3.2, 2.58, 0.27], "As73": [-0.07, -2.99, -2.93], "Al248": [2.91, 0.05, 3.32], "As78": [-3.34, -0.07, -2.96], "As90": [2.9, -3.51, -0.17], "As94": [-3.3, -3.24, 0.09], "Al143": [-0.91, 3.52, 3.15], "In83": [-1.96, 4.19, -1.38], "Al202": [-1.27, 0.76, 4.6], "Ga88": [-4.61, 1.41, -1.38], "O184": [-1.8, 2.32, 4.13], "O113": [2.33, -3.9, 3.16], "Al210": [2.67, -2.46, 4.25], "Ga104": [-4.78, 4.27, 1.03], "Al207": [-2.72, 3.68, 4.94], "In101": [4.71, -4.55, 1.61], "O108": [-5.72, -3.22, 2.45], "Al180": [2.36, -5.62, 3.63], "O235": [4.16, 5.8, 3.22], "As95": [5.83, 5.84, -0.31]}}, "change of HSE06's formation energy in a cell of twice the area, eV": 0.1, "higher_forms_without_the_electronic_search": {"r²SCAN": [{"eV_higher": 0.52, "net_spin_moment_mu_B": 0, "new_bonds_angstrom": {"Ga98–In99": 2.86, "In99–O137": 2.2, "Al143–O184": 1.79}, "broken_bonds_angstrom": {"As96–In99": 4.18, "In99–O184": 3.66, "O112–Al143": 2.9}}, {"eV_higher": 0.9, "net_spin_moment_mu_B": 0, "new_bonds_angstrom": {"In81–Ga84": 3.02, "Ga98–O113": 1.93}, "broken_bonds_angstrom": {"In101–O113": 3.0}}, {"eV_higher": 0.98, "net_spin_moment_mu_B": 0, "new_bonds_angstrom": {"Ga84–In99": 2.9, "Ga98–O113": 2.2, "Ga98–O134": 1.98, "In99–O137": 2.27, "Al143–O184": 1.8}, "broken_bonds_angstrom": {"As96–In99": 3.83, "In99–O184": 3.65, "O112–Al143": 2.95, "Al130–O176": 3.03, "O134–Al252": 3.23}}]}}, {"charge": "0", "formation_energy_eV": {"HSE06": 1.68, "HISS": 1.97, "r²SCAN": 1.71}, "in_HSE06": {"net_spin_moment_mu_B": 1, "atoms": [{"atom": "Ga84", "bonds_angstrom": {"As92": 2.455, "As74": 2.489, "As75": 2.506, "In99": 2.95}, "bond_angles_degrees": [83.4, 107.7, 108.1, 110.9, 114.0, 128.7], "iao_charge": 0.05, "iao_charge_in_the_clean_stack": 0.11}, {"atom": "Ga98", "bonds_angstrom": {"O110": 1.856, "O107": 1.859, "O113": 1.903, "As90": 2.33}, "bond_angles_degrees": [85.0, 101.1, 107.3, 107.4, 110.1, 134.3], "iao_charge": 0.85, "iao_charge_in_the_clean_stack": 0.67}, {"atom": "In81", "bonds_angstrom": {"As94": 2.668, "As78": 2.68, "As73": 2.725}, "bond_angles_degrees": [102.1, 104.1, 104.3], "iao_charge": 0.16, "iao_charge_in_the_clean_stack": 0.25}, {"atom": "In99", "bonds_angstrom": {"O105": 2.176, "O111": 2.262, "O137": 2.309, "Ga84": 2.95}, "bond_angles_degrees": [76.8, 79.9, 91.5, 102.8, 110.0, 165.2], "iao_charge": 0.76, "iao_charge_in_the_clean_stack": 0.95}, {"atom": "As96", "bonds_angstrom": {"Ga104": 2.437, "Ga88": 2.476, "In83": 2.622}, "bond_angles_degrees": [94.6, 98.4, 100.2], "iao_charge": -0.21, "iao_charge_in_the_clean_stack": -0.18}, {"atom": "O184", "bonds_angstrom": {"Al202": 1.709, "Al143": 1.789, "Al207": 1.831}, "bond_angles_degrees": [89.7, 126.7, 135.5], "iao_charge": -0.92, "iao_charge_in_the_clean_stack": -0.9}, {"atom": "In101", "bonds_angstrom": {"O108": 2.12, "O235": 2.212, "As95": 2.593, "As90": 2.744}, "bond_angles_degrees": [90.7, 105.0, 109.5, 109.7, 117.3, 123.2], "iao_charge": 0.88, "iao_charge_in_the_clean_stack": 0.93}, {"atom": "O113", "bonds_angstrom": {"Al180": 1.782, "Al210": 1.838, "Ga98": 1.903}, "bond_angles_degrees": [94.1, 127.1, 138.2], "iao_charge": -0.87, "iao_charge_in_the_clean_stack": -0.89}], "distances_across_the_defect_angstrom": {"Ga84–In99": 2.95, "In81–In99": 3.75, "Ga84–In81": 4.05, "Ga98–In99": 4.08, "Ga98–In81": 4.65, "Ga84–Ga98": 5.28}, "new_bonds_angstrom": {"Ga84–In99": 2.95, "Ga98–O113": 1.9, "In99–O137": 2.31, "Al143–O184": 1.79}, "broken_bonds_angstrom": {"As96–In99": 3.83, "In99–O184": 3.71, "In101–O113": 2.95, "O112–Al143": 3.05}, "largest_move_of_a_host_atom_angstrom": {"within 5 Å": 1.58, "beyond": 0.52}, "hirshfeld_spins": {"In81": 0.37, "Ga84": 0.07, "As94": 0.07, "As78": 0.06}, "hyperfine_couplings_MHz": [{"atom": "In81", "isotope": "In-115", "isotropic": 3809.3, "principal_values": [3714.1, 3717.4, 3996.4]}, {"atom": "Ga84", "isotope": "Ga-69", "isotropic": 431.7, "principal_values": [415.3, 418.4, 461.3]}, {"atom": "In99", "isotope": "In-115", "isotropic": -395.0, "principal_values": [-416.0, -407.6, -361.3]}, {"atom": "As94", "isotope": "As-75", "isotropic": 147.0, "principal_values": [123.3, 127.0, 190.8]}], "localised_orbitals": [{"eV": 0.31, "spin": "up", "filling": 1.0, "share_on_the_near_atoms": 0.6, "largest_shares": {"In81": 0.29, "As94": 0.07, "Ga84": 0.06, "As78": 0.06}}, {"eV": 1.11, "spin": "down", "filling": 0.0, "share_on_the_near_atoms": 0.56, "largest_shares": {"In81": 0.25, "Ga84": 0.08, "As94": 0.06, "In99": 0.05}}, {"eV": 1.51, "spin": "up", "filling": 0.0, "share_on_the_near_atoms": 0.47, "largest_shares": {"Ga84": 0.13, "In99": 0.12, "As75": 0.04, "As74": 0.04}}, {"eV": 1.58, "spin": "down", "filling": 0.0, "share_on_the_near_atoms": 0.38, "largest_shares": {"Ga84": 0.09, "In99": 0.08, "In81": 0.06, "As75": 0.03}}], "included_correction_for_periodic_images_eV": -0.01, "near_atoms_angstrom": {"In99": [0.07, 0.86, 1.27], "Ga84": [1.26, 1.41, -1.37], "In81": [-1.66, -1.4, -1.16], "O111": [-0.87, -0.1, 3.09], "O105": [-0.21, 2.98, 1.64], "O107": [-0.11, -2.72, 2.1], "O137": [1.65, 1.2, 2.93], "Ga98": [1.7, -2.86, 1.7], "As74": [2.55, -0.13, -2.85], "O110": [2.64, -1.49, 2.52], "As92": [2.77, 2.85, -0.08], "Al145": [-0.54, -1.78, 3.54], "As75": [-0.15, 2.86, -2.84], "As73": [-0.13, -2.91, -2.84], "As96": [-3.19, 2.58, 0.24], "As78": [-3.27, -0.12, -2.88], "Al248": [2.9, 0.03, 3.29], "As94": [-3.25, -3.17, 0.04], "As90": [2.91, -3.51, -0.18], "Al143": [-0.92, 3.49, 3.13], "Al202": [-1.28, 0.75, 4.58], "In83": [-1.93, 4.21, -1.38], "Ga88": [-4.58, 1.4, -1.43], "O184": [-1.82, 2.3, 4.12], "O113": [2.31, -3.92, 3.16], "Al210": [2.66, -2.47, 4.24], "Ga104": [-4.77, 4.26, 1.02], "Al207": [-2.72, 3.67, 4.93], "In101": [4.73, -4.56, 1.59], "O108": [-5.72, -3.23, 2.46], "Al180": [2.37, -5.64, 3.62], "O235": [4.17, 5.8, 3.22], "As95": [5.87, 5.86, -0.33]}}, "change of HSE06's formation energy in a cell of twice the area, eV": 0.16, "higher_forms_without_the_electronic_search": {"r²SCAN": [{"eV_higher": 0.67, "net_spin_moment_mu_B": 1, "new_bonds_angstrom": {"As74–In99": 2.66, "As75–In99": 2.68, "Ga84–Ga98": 2.68, "Ga84–O105": 1.97, "Ga84–O111": 1.99, "Ga84–O137": 1.95, "As92–In99": 2.71, "Al143–O184": 1.79}, "broken_bonds_angstrom": {"As74–Ga84": 5.43, "As75–Ga84": 5.35, "Ga84–As92": 3.61, "As96–In99": 4.8, "In99–O105": 3.7, "In99–O111": 5.16, "In99–O184": 6.38, "O112–Al143": 2.85}}]}}, {"charge": "−1", "formation_energy_eV": {"HSE06": 2.41, "HISS": 2.96, "r²SCAN": 2.2}, "in_HSE06": {"net_spin_moment_mu_B": 0, "atoms": [{"atom": "Ga84", "bonds_angstrom": {"As92": 2.448, "As74": 2.511, "As75": 2.542, "In99": 2.826}, "bond_angles_degrees": [90.1, 104.5, 106.8, 110.3, 112.4, 130.2], "iao_charge": -0.02, "iao_charge_in_the_clean_stack": 0.11}, {"atom": "Ga98", "bonds_angstrom": {"O107": 1.859, "O110": 1.86, "O113": 1.907, "As90": 2.33}, "bond_angles_degrees": [84.4, 100.4, 106.9, 108.0, 110.0, 135.0], "iao_charge": 0.85, "iao_charge_in_the_clean_stack": 0.67}, {"atom": "In81", "bonds_angstrom": {"As94": 2.708, "As78": 2.78, "As73": 2.917, "In99": 3.186}, "bond_angles_degrees": [90.2, 94.5, 97.9, 119.8, 120.5, 125.8], "iao_charge": 0.07, "iao_charge_in_the_clean_stack": 0.25}, {"atom": "In99", "bonds_angstrom": {"O105": 2.194, "O111": 2.317, "O137": 2.465, "Ga84": 2.826, "In81": 3.186}, "iao_charge": 0.72, "iao_charge_in_the_clean_stack": 0.95}, {"atom": "As96", "bonds_angstrom": {"Ga104": 2.435, "Ga88": 2.481, "In83": 2.627}, "bond_angles_degrees": [95.3, 98.8, 100.6], "iao_charge": -0.21, "iao_charge_in_the_clean_stack": -0.18}, {"atom": "O184", "bonds_angstrom": {"Al202": 1.709, "Al143": 1.793, "Al207": 1.828}, "bond_angles_degrees": [90.0, 125.9, 136.1], "iao_charge": -0.92, "iao_charge_in_the_clean_stack": -0.9}, {"atom": "In101", "bonds_angstrom": {"O108": 2.116, "O235": 2.226, "As95": 2.587, "As90": 2.737}, "bond_angles_degrees": [91.3, 104.3, 109.4, 109.8, 117.3, 123.4], "iao_charge": 0.87, "iao_charge_in_the_clean_stack": 0.93}, {"atom": "O113", "bonds_angstrom": {"Al180": 1.779, "Al210": 1.838, "Ga98": 1.907}, "bond_angles_degrees": [93.9, 127.9, 137.7], "iao_charge": -0.87, "iao_charge_in_the_clean_stack": -0.89}], "distances_across_the_defect_angstrom": {"Ga84–In99": 2.83, "In81–In99": 3.19, "Ga84–In81": 3.92, "Ga98–In99": 4.13, "Ga98–In81": 4.48, "Ga84–Ga98": 5.25}, "new_bonds_angstrom": {"In81–In99": 3.19, "Ga84–In99": 2.83, "Ga98–O113": 1.91, "In99–O137": 2.46, "Al143–O184": 1.79}, "broken_bonds_angstrom": {"As96–In99": 3.72, "In99–O184": 3.77, "In101–O113": 2.96, "O112–Al143": 3.03}, "largest_move_of_a_host_atom_angstrom": {"within 5 Å": 1.56, "beyond": 0.53}, "localised_orbitals": [{"eV": 0.47, "spin": "both", "filling": 1.0, "share_on_the_near_atoms": 0.6, "largest_shares": {"In81": 0.22, "Ga84": 0.11, "In99": 0.08, "As94": 0.07}}, {"eV": 1.82, "spin": "both", "filling": 0.0, "share_on_the_near_atoms": 0.36, "largest_shares": {"In99": 0.09, "Ga84": 0.08, "In81": 0.04, "Ga68": 0.03}}], "included_correction_for_periodic_images_eV": 0.0, "near_atoms_angstrom": {"In99": [-0.04, 0.82, 1.13], "In81": [-1.62, -1.17, -0.79], "Ga84": [1.29, 1.41, -1.29], "O111": [-0.88, -0.12, 3.08], "O105": [-0.22, 2.95, 1.62], "O107": [-0.11, -2.75, 2.1], "O137": [1.64, 1.17, 2.9], "Ga98": [1.7, -2.89, 1.69], "As74": [2.57, -0.1, -2.84], "As73": [-0.18, -2.81, -2.72], "O110": [2.64, -1.52, 2.52], "Al145": [-0.54, -1.79, 3.52], "As75": [-0.11, 2.87, -2.84], "As92": [2.82, 2.9, -0.1], "As96": [-3.18, 2.59, 0.21], "As78": [-3.22, -0.16, -2.82], "Al248": [2.89, 0.02, 3.26], "As94": [-3.25, -3.18, 0.01], "As90": [2.92, -3.51, -0.19], "Al143": [-0.92, 3.47, 3.1], "Al202": [-1.27, 0.73, 4.56], "In83": [-1.9, 4.21, -1.41], "Ga88": [-4.57, 1.4, -1.46], "O184": [-1.82, 2.28, 4.11], "O113": [2.31, -3.94, 3.16], "Al210": [2.65, -2.48, 4.22], "Ga104": [-4.76, 4.26, 1.0], "Al207": [-2.71, 3.66, 4.92], "In101": [4.72, -4.57, 1.57], "O108": [-5.74, -3.24, 2.46], "Al180": [2.37, -5.66, 3.61], "O235": [4.16, 5.78, 3.21], "As95": [5.89, 5.86, -0.34]}}, "change of HSE06's formation energy in a cell of twice the area, eV": 0.28, "higher_forms_without_the_electronic_search": {"HSE06": [{"eV_higher": 0.21, "net_spin_moment_mu_B": 0, "new_bonds_angstrom": {"In81–Ga84": 2.74, "Ga84–In99": 2.82, "Ga98–O113": 1.91, "In99–O137": 2.22, "Al143–O184": 1.8}, "broken_bonds_angstrom": {"Ga84–As92": 3.25, "As96–In99": 4.0, "In99–O184": 3.71, "In101–O113": 3.01, "O112–Al143": 3.04}}], "r²SCAN": [{"eV_higher": 0.3, "net_spin_moment_mu_B": 0, "new_bonds_angstrom": {"In81–Ga84": 2.74, "Ga84–In99": 2.81, "Ga98–O113": 1.91, "In99–O137": 2.22, "Al143–O184": 1.8}, "broken_bonds_angstrom": {"Ga84–As92": 3.25, "As96–In99": 4.01, "In99–O184": 3.72, "In101–O113": 2.98, "O112–Al143": 3.01}}, {"eV_higher": 0.45, "net_spin_moment_mu_B": 0, "new_bonds_angstrom": {"In81–Ga84": 2.87, "In81–In99": 2.95, "Ga98–O113": 1.92, "Al143–O184": 1.8}, "broken_bonds_angstrom": {"In81–As94": 3.09, "In99–O184": 3.33, "In101–O113": 3.01, "O112–Al143": 3.08}}, {"eV_higher": 0.57, "net_spin_moment_mu_B": 0, "new_bonds_angstrom": {"In81–Ga84": 3.02, "Ga98–In99": 2.74, "In99–O137": 2.19, "Al143–O184": 1.79}, "broken_bonds_angstrom": {"As96–In99": 4.32, "In99–O184": 3.73, "O112–Al143": 2.99}}, {"eV_higher": 1.21, "net_spin_moment_mu_B": 0, "new_bonds_angstrom": {"In81–In99": 3.17, "Ga84–Ga98": 2.73, "Al143–O184": 1.8}, "broken_bonds_angstrom": {"As75–Ga84": 3.72, "In99–O184": 3.46, "O112–Al143": 2.85}}]}}, {"charge": "−2", "formation_energy_eV": {"HSE06": 4.07, "HISS": 4.87, "r²SCAN": 3.57}, "in_HSE06": {"net_spin_moment_mu_B": 1, "atoms": [{"atom": "Ga84", "bonds_angstrom": {"As75": 2.538, "As74": 2.544, "As92": 2.707}, "bond_angles_degrees": [94.7, 97.2, 107.8], "iao_charge": -0.05, "iao_charge_in_the_clean_stack": 0.11}, {"atom": "Ga98", "bonds_angstrom": {"O110": 1.914, "O107": 1.923, "As90": 2.407, "In99": 2.727}, "bond_angles_degrees": [93.7, 95.5, 95.8, 106.9, 114.8, 143.7], "iao_charge": 0.52, "iao_charge_in_the_clean_stack": 0.67}, {"atom": "In81", "bonds_angstrom": {"As78": 2.71, "As73": 2.75, "As94": 2.852}, "bond_angles_degrees": [94.5, 95.3, 101.2], "iao_charge": 0.1, "iao_charge_in_the_clean_stack": 0.25}, {"atom": "In99", "bonds_angstrom": {"O105": 2.166, "O137": 2.223, "O111": 2.291, "Ga98": 2.727}, "bond_angles_degrees": [81.3, 81.8, 85.3, 90.7, 99.3, 170.4], "iao_charge": 0.74, "iao_charge_in_the_clean_stack": 0.95}, {"atom": "As96", "bonds_angstrom": {"Ga104": 2.437, "Ga88": 2.476, "In83": 2.619}, "bond_angles_degrees": [96.5, 100.0, 100.5], "iao_charge": -0.23, "iao_charge_in_the_clean_stack": -0.18}, {"atom": "O184", "bonds_angstrom": {"Al202": 1.705, "Al143": 1.795, "Al207": 1.816}, "bond_angles_degrees": [90.6, 125.9, 136.3], "iao_charge": -0.92, "iao_charge_in_the_clean_stack": -0.9}, {"atom": "O112", "bonds_angstrom": {"Al180": 1.705, "Ga100": 1.783}, "bond_angles_degrees": [159.2], "iao_charge": -0.89, "iao_charge_in_the_clean_stack": -0.86}, {"atom": "Al143", "bonds_angstrom": {"O105": 1.731, "O162": 1.737, "O184": 1.795, "O238": 1.814}, "bond_angles_degrees": [85.3, 90.8, 106.7, 118.3, 119.9, 127.5], "iao_charge": 1.35, "iao_charge_in_the_clean_stack": 1.33}], "distances_across_the_defect_angstrom": {"Ga98–In99": 2.73, "Ga84–In99": 3.09, "Ga84–In81": 3.11, "In81–In99": 3.69, "Ga98–In81": 3.84, "Ga84–Ga98": 4.1}, "new_bonds_angstrom": {"Ga98–In99": 2.73, "In99–O137": 2.22, "Al143–O184": 1.79}, "broken_bonds_angstrom": {"As96–In99": 4.31, "In99–O184": 3.78, "O112–Al143": 2.96}, "largest_move_of_a_host_atom_angstrom": {"within 5 Å": 1.8, "beyond": 0.49}, "hirshfeld_spins": {"In81": 0.2, "Ga84": 0.12, "In87": 0.06, "In99": 0.05}, "hyperfine_couplings_MHz": [{"atom": "In81", "isotope": "In-115", "isotropic": 3314.4, "principal_values": [3270.8, 3287.0, 3385.4]}, {"atom": "Ga84", "isotope": "Ga-69", "isotropic": 1509.7, "principal_values": [1486.0, 1496.8, 1546.3]}, {"atom": "In87", "isotope": "In-115", "isotropic": 631.1, "principal_values": [613.9, 615.9, 663.6]}, {"atom": "As92", "isotope": "As-75", "isotropic": 338.6, "principal_values": [325.8, 336.7, 353.2]}], "localised_orbitals": [{"eV": 0.27, "spin": "up", "filling": 1.0, "share_on_the_near_atoms": 0.59, "largest_shares": {"In81": 0.1, "Ga84": 0.09, "In99": 0.07, "Ga98": 0.06}}, {"eV": 0.37, "spin": "down", "filling": 1.0, "share_on_the_near_atoms": 0.63, "largest_shares": {"Ga84": 0.12, "In81": 0.1, "In99": 0.07, "Ga98": 0.06}}, {"eV": 0.97, "spin": "up", "filling": 1.0, "share_on_the_near_atoms": 0.58, "largest_shares": {"In81": 0.17, "Ga84": 0.13, "As94": 0.05, "In87": 0.05}}, {"eV": 1.47, "spin": "down", "filling": 0.0, "share_on_the_near_atoms": 0.42, "largest_shares": {"In81": 0.13, "Ga84": 0.09, "In87": 0.04, "As94": 0.04}}], "included_correction_for_periodic_images_eV": 0.13, "near_atoms_angstrom": {"In99": [0.32, 0.7, 1.45], "Ga84": [0.76, 1.12, -1.57], "In81": [-1.43, -1.05, -1.28], "Ga98": [1.36, -1.81, 1.24], "O105": [-0.17, 2.8, 1.68], "O111": [-0.84, -0.14, 3.25], "O107": [-0.08, -2.7, 2.15], "As92": [2.57, 2.64, -0.24], "O137": [1.78, 1.2, 3.06], "As74": [2.5, -0.09, -2.98], "O110": [2.73, -1.49, 2.54], "Al145": [-0.51, -1.83, 3.61], "As73": [-0.19, -2.88, -2.92], "As90": [2.7, -3.24, -0.16], "As75": [-0.23, 2.98, -2.99], "As96": [-3.27, 2.7, 0.16], "As94": [-3.14, -2.98, -0.05], "Ga100": [1.13, 4.13, 1.03], "As78": [-3.33, -0.06, -2.94], "Al248": [3.02, 0.01, 3.35], "Al143": [-0.85, 3.4, 3.15], "Al202": [-1.2, 0.73, 4.7], "In83": [-1.95, 4.28, -1.45], "Ga88": [-4.65, 1.44, -1.47], "O184": [-1.75, 2.26, 4.2], "O238": [0.5, 3.5, 4.35], "O112": [1.5, 5.08, 2.49], "O162": [-2.24, 4.43, 3.32], "Ga104": [-4.9, 4.35, 0.9], "Al207": [-2.65, 3.64, 4.96], "Al180": [2.41, -5.76, 3.61]}}, "change of HSE06's formation energy in a cell of twice the area, eV": 0.01, "higher_forms_without_the_electronic_search": {"r²SCAN": [{"eV_higher": 0.68, "net_spin_moment_mu_B": 1, "new_bonds_angstrom": {"In81–Ga84": 2.63, "Ga84–Ga98": 2.65, "Ga84–In99": 2.64, "In99–O137": 2.2, "Al143–O184": 1.83}, "broken_bonds_angstrom": {"As75–Ga84": 3.77, "Ga84–As92": 3.68, "As96–In99": 4.01, "In99–O184": 3.6, "O112–Al143": 2.74}}]}}, {"charge": "−3", "formation_energy_eV": {"HSE06": 5.34, "HISS": 6.41, "r²SCAN": 4.53}, "in_HSE06": {"net_spin_moment_mu_B": 0, "atoms": [{"atom": "Ga84", "bonds_angstrom": {"As75": 2.548, "As74": 2.571, "As92": 2.625, "In99": 2.831}, "bond_angles_degrees": [78.6, 97.1, 100.8, 104.9, 124.9, 130.0], "iao_charge": -0.09, "iao_charge_in_the_clean_stack": 0.11}, {"atom": "Ga98", "bonds_angstrom": {"O110": 1.936, "O107": 1.94, "As90": 2.418, "In99": 2.698}, "bond_angles_degrees": [94.1, 96.9, 99.7, 105.7, 113.3, 140.8], "iao_charge": 0.48, "iao_charge_in_the_clean_stack": 0.67}, {"atom": "In81", "bonds_angstrom": {"As78": 2.794, "As94": 2.829, "As73": 2.872}, "bond_angles_degrees": [91.4, 92.5, 93.8], "iao_charge": 0.03, "iao_charge_in_the_clean_stack": 0.25}, {"atom": "In99", "bonds_angstrom": {"O105": 2.205, "O137": 2.313, "O111": 2.415, "Ga98": 2.698, "Ga84": 2.831}, "iao_charge": 0.65, "iao_charge_in_the_clean_stack": 0.95}, {"atom": "As96", "bonds_angstrom": {"Ga104": 2.434, "Ga88": 2.481, "In83": 2.621}, "bond_angles_degrees": [96.6, 100.6, 100.6], "iao_charge": -0.23, "iao_charge_in_the_clean_stack": -0.18}, {"atom": "O184", "bonds_angstrom": {"Al202": 1.705, "Al143": 1.801, "Al207": 1.812}, "bond_angles_degrees": [90.8, 125.3, 137.2], "iao_charge": -0.92, "iao_charge_in_the_clean_stack": -0.9}, {"atom": "O112", "bonds_angstrom": {"Al180": 1.703, "Ga100": 1.786}, "bond_angles_degrees": [155.3], "iao_charge": -0.89, "iao_charge_in_the_clean_stack": -0.86}, {"atom": "Al143", "bonds_angstrom": {"O105": 1.727, "O162": 1.742, "O184": 1.801, "O238": 1.82}, "bond_angles_degrees": [84.8, 90.1, 106.8, 119.4, 119.6, 127.8], "iao_charge": 1.35, "iao_charge_in_the_clean_stack": 1.33}], "distances_across_the_defect_angstrom": {"Ga98–In99": 2.7, "Ga84–In99": 2.83, "Ga84–In81": 3.31, "In81–In99": 3.36, "Ga98–In81": 3.67, "Ga84–Ga98": 4.1}, "new_bonds_angstrom": {"Ga84–In99": 2.83, "Ga98–In99": 2.7, "In99–O137": 2.31, "Al143–O184": 1.8}, "broken_bonds_angstrom": {"As96–In99": 4.27, "In99–O184": 3.9, "O112–Al143": 2.92}, "largest_move_of_a_host_atom_angstrom": {"within 5 Å": 1.86, "beyond": 0.43}, "localised_orbitals": [{"eV": 0.7, "spin": "both", "filling": 1.0, "share_on_the_near_atoms": 0.71, "largest_shares": {"In81": 0.11, "Ga98": 0.1, "Ga84": 0.1, "In99": 0.09}}, {"eV": 1.08, "spin": "both", "filling": 1.0, "share_on_the_near_atoms": 0.57, "largest_shares": {"In81": 0.17, "Ga84": 0.13, "As94": 0.06, "As92": 0.06}}], "included_correction_for_periodic_images_eV": 0.3, "near_atoms_angstrom": {"In99": [0.33, 0.69, 1.28], "In81": [-1.48, -1.02, -0.98], "Ga84": [0.87, 1.27, -1.44], "Ga98": [1.34, -1.81, 1.23], "O105": [-0.15, 2.81, 1.66], "O111": [-0.84, -0.16, 3.22], "O107": [-0.07, -2.75, 2.17], "O137": [1.78, 1.18, 3.02], "As92": [2.67, 2.75, -0.23], "As74": [2.49, -0.05, -2.93], "As73": [-0.23, -2.82, -2.84], "O110": [2.74, -1.53, 2.54], "Al145": [-0.51, -1.83, 3.58], "As75": [-0.2, 2.99, -2.99], "As90": [2.7, -3.25, -0.16], "As96": [-3.26, 2.69, 0.14], "As78": [-3.3, -0.11, -2.9], "Ga100": [1.13, 4.15, 1.02], "As94": [-3.19, -3.07, -0.05], "Al248": [3.01, -0.01, 3.31], "Al143": [-0.85, 3.39, 3.13], "Al202": [-1.2, 0.71, 4.66], "In83": [-1.94, 4.28, -1.46], "O184": [-1.74, 2.25, 4.19], "Ga88": [-4.63, 1.43, -1.49], "O238": [0.5, 3.48, 4.34], "O112": [1.44, 5.1, 2.5], "O162": [-2.24, 4.42, 3.31], "Ga104": [-4.88, 4.34, 0.9], "Al207": [-2.65, 3.63, 4.95], "Al180": [2.4, -5.78, 3.61]}}, "change of HSE06's formation energy in a cell of twice the area, eV": 0.15, "higher_forms_without_the_electronic_search": {"r²SCAN": [{"eV_higher": 0.67, "net_spin_moment_mu_B": 0, "new_bonds_angstrom": {"In81–Ga84": 2.61, "Ga84–Ga98": 2.45, "Ga84–In99": 2.57, "In99–O137": 2.3, "Al143–O184": 1.84}, "broken_bonds_angstrom": {"As75–Ga84": 3.96, "Ga84–As92": 3.73, "As96–In99": 3.79, "In99–O184": 3.56, "O112–Al143": 2.69}}, {"eV_higher": 0.82, "net_spin_moment_mu_B": 0, "new_bonds_angstrom": {"In81–In99": 3.18, "Ga84–Ga98": 2.59, "Ga84–In99": 2.69, "Al143–O184": 1.82}, "broken_bonds_angstrom": {"As75–Ga84": 3.71, "In99–O184": 3.61, "O112–Al143": 2.78}}]}}], "charges_tried_and_not_held": {"r²SCAN": {"−4": "the charge or a change of bonds went elsewhere in the stack"}}, "agreement_of_the_functionals": {"formation_energies_of_one_sign": "7 of 7"}, "run_times": ["r²SCAN relaxation in our DFT code, 76 runs (261 to 262 atoms): 176 to 4,841 s each on 16 vCPUs (AMD EPYC, AMD EPYC 9755, AMD EPYC 9R45, Intel Xeon, Intel Xeon 6975P-C).", "search of the defect's forms with the learned potential PET-MAD, 2 runs (261 atoms): 384 to 461 s each on 16 vCPUs (AMD EPYC).", "r²SCAN single point with a search for lower states in our DFT code (262 atoms): 114 s on 32 vCPUs (AMD EPYC).", "r²SCAN rough single points on the proposed forms in our DFT code, 4 runs (261 atoms): 156 to 222 s each on 16 vCPUs (AMD EPYC, Intel Xeon, Intel Xeon 6975P-C).", "relaxations with a learned potential, and not DFT, 14 runs (261 atoms): 6 to 20 s each on one shared H100.", "r²SCAN single point with a search for lower states in our DFT code, 10 runs (261 atoms): 15 to 19 s each on one H100.", "HSE06 relaxation in our DFT code, 12 runs (261 to 262 atoms): 275 to 1,365 s each on 32 vCPUs (AMD EPYC, Intel Xeon).", "HSE06 single point with a search for lower states in our DFT code (262 atoms): 55 s on one H200.", "HSE06 single point with a search for lower states in our DFT code, 20 runs (261 atoms): 55 to 301 s each on one H100.", "r²SCAN relaxation in our DFT code, 4 runs (261 to 262 atoms): 17 to 24 s each on one H100.", "HSE06 relaxation in our DFT code, 10 runs (261 to 523 atoms): 31 to 137 s each on one H100.", "HISS single point with a search for lower states in our DFT code, 8 runs (261 to 262 atoms): 69 to 81 s each on one H100.", "TASK single point with a search for lower states in our DFT code, 6 runs (261 atoms): 16 to 22 s each on one H100.", "TASK single point with a search for lower states in our DFT code, 2 runs (261 to 262 atoms): 143 to 200 s each on 32 vCPUs (AMD EPYC).", "HSE06 relaxation in our DFT code (524 atoms): 81 s on one H200."]}